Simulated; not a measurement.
{"formula": "LiAgTc2O8", "space_group": "P-3m1", "property": "relaxed structure and formation energy", "method": {"name": "r²SCAN", "program": "dft", "known_error": "On oxides and halides in our tests, it missed measured formation enthalpies by 0.07 eV per atom and volumes by 1% on average. Its competing phases and elements may have used any of our builds. Put on one zero, their energies agreed within 0.13 meV per atom in nine of ten, but about one magnetic run in fifty ended in another state."}, "notes": ["A learned potential took the relaxation's first steps, and DFT finished it. No distortion of lower symmetry was looked for, except any that an order of spins or orbitals brings, so the crystal may be unstable against one.", "The hull is built from a list of measured and predicted phases of these elements, in the same method. Most of those were relaxed by a learned potential and then loosely by DFT, which in a few left the potential's cell as it was.", "In our tests the cohesive energies of 22 transition metals missed by 0.4 eV per atom on average, and a compound carries its elements' errors in proportion.", "The density takes Tc's mass number as 98.", "A label such as O1 counts that element's sites, in the structure's order.", "The formation energy is relative to bcc Li, fcc Ag, hcp Tc and O₂ molecules.", "Our list of phases has no other structure of this formula, so none was compared.", "Technetium has no stable isotope, so this crystal is radioactive.", "r²SCAN puts Cu's and Ag's filled d levels too high, so such a compound's gap is typically 0.8 to 1.5 eV too narrow, and can close."], "structure": {"cell": {"a": 5.75, "c": 6.16}, "sites": [["Li", "1a", 0, 0, 0], ["Ag", "1b", 0, 0, 0.5], ["Tc", "2d", "1/3", "2/3", 0.2941], ["O", "2d", "1/3", "2/3", 0.5701], ["O", "6i", 0.1688, 0.8312, 0.2076]], "relaxed_in": "r²SCAN", "before_relaxation": {"source": "a calculated one from the Alexandria database", "space_group": "P-3m1", "cell": {"a": 5.892, "c": 6.248}, "sites": [["Li", "1a", 0, 0, 0], ["Ag", "1b", 0, 0, 0.5], ["Tc", "2d", "1/3", "2/3", 0.2954], ["O", "2d", "1/3", "2/3", 0.5715], ["O", "6i", 0.1697, 0.8303, 0.2099]]}}, "values": {"formation_energy_eV_per_atom": -1.478, "energy_above_hull_meV_per_atom": 31, "cohesive_energy_eV_per_atom": 4.79, "band_gap_eV": 2.44, "gap_is_direct": true, "least_direct_gap_eV": 2.44, "density_g_per_cm3": 4.13, "volume_Å3_per_atom": 14.7, "magnetic_order": "none", "dimensions_of_bonding": 3, "is_polar": false, "nearest_neighbours_Å": {"Tc–O": 1.7, "Li–O": 2.11, "Ag–O": 2.46}, "neighbours": {"Li": "6 O at 2.11 Å [LiO₆ octahedron]", "Ag": "6 O at 2.46 Å", "Tc": "4 O (1 at 1.70 and 3 at 1.72 Å) [TcO₄ tetrahedron]", "O1": "1 Tc at 1.70 Å", "O2": "1 Tc at 1.72 Å, 1 Li at 2.11 Å and 1 Ag at 2.46 Å"}, "shortest_distances_of_other_pairs_Å": {"Li–Ag": 3.08, "Ag–Tc": 3.55, "Li–Tc": 3.78}, "lowest_mixture_of_other_formulas": [{"formula": "AgTcO4", "space_group": "I4_1/a", "share_of_atoms": 0.5, "formation_energy_eV_per_atom": -1.227, "structure_is_from": "the Materials Project"}, {"formula": "LiTcO4", "space_group": "P-1", "share_of_atoms": 0.5, "formation_energy_eV_per_atom": -1.792, "structure_is_by_analogy": true}], "energy_above_that_mixture_meV_per_atom": 31}, "notes_on_the_results": {"notes": ["Through its 6 O, Li shares faces with 2 Ag, and corners with 6 Tc. Through its 6 O, Ag shares faces with 2 Li, and corners with 6 Tc. Through its 4 O, Tc shares corners with 3 Li and 3 Ag.", "No moments survive from a start with parallel spins.", "The band gap is direct, at L. The conduction bands are as low at a point near k = (0.37, 0, 0.4), to within 0.01 eV. Here k is in the reciprocal axes of the conventional cell."]}, "run_times": {"relaxation_and_ground_state": ["The learned potential PET-MAD, first guess at the structure, which DFT may not use (12 atoms): 8 s on 4 vCPUs (AMD EPYC).", "r²SCAN single point, 2 runs (12 atoms): 12 s (4×4×4 k-mesh, spin-polarised) and 15 s (288 k-points) on 4 vCPUs (Intel Xeon).", "r²SCAN relaxation (12 atoms, 4×4×4 k-mesh, 6 steps): 18 s on 4 vCPUs (Intel Xeon).", "r²SCAN single point with band energies, 3 runs (12 atoms, 4×4×4 k-mesh): from 11 s (bands at 15 k-points) to 18 s (bands at 75 k-points) on 4 vCPUs (Intel Xeon), summing to 43 s.", "Together these used 6.4 vCPU-minutes."]}}